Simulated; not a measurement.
{"formula": "Sr2Ir4InGa3", "space_group": "P-4m2", "property": "plasma frequency and Fermi velocity", "method": {"name": "r²SCAN", "program": "The DFT code and BoltzTraP2 26.3.1", "known_error": "In our tests on 28 metals, its plasma frequencies missed the measured ones by 13% in the median and were mostly too high, most of all in the magnets Fe and FeSn, at 1.7 and 2.6 times the measured."}, "notes": ["BoltzTraP2 interpolated the bands from 660 irreducible k-points. The sums over the Fermi surface are at 300 K, without spin–orbit coupling. The plasma frequency is Drude's, unscreened. All electrons are taken to have one mean free path λ, which isn't calculated. Correlations that make electrons heavier are left out."], "structure": {"cell": {"a": 4.345, "c": 10.475}, "sites": [["Sr", "2g", 0, 0.5, 0.2356], ["Ir", "1a", 0, 0, 0], ["Ir", "1b", 0.5, 0.5, 0], ["Ir", "2g", 0, 0.5, 0.6396], ["In", "1c", 0.5, 0.5, 0.5], ["Ga", "1d", 0, 0, 0.5], ["Ga", "2g", 0, 0.5, 0.881]], "relaxed_in": "r²SCAN", "starting_structure": "a calculated one from the Alexandria database"}, "values": {"plasma_frequency_eV": 3.72, "rms_fermi_velocity_1e5_m_per_s": 5.34, "resistivity_times_mean_free_path_1e-16_ohm_m2": 19.8, "lowest_plasma_frequency_eV": 2.49, "highest_plasma_frequency_eV": 4.2, "resistivity_times_mean_free_path_along_best_axis_1e-16_ohm_m2": 15.5, "resistivity_times_mean_free_path_along_worst_axis_1e-16_ohm_m2": 45.8}, "ground_state": {"method": "r²SCAN", "program": "dft", "energy_above_hull_meV_per_atom": 57, "magnetic_order": "none"}, "notes_on_the_results": {"notes": ["The plasma frequency is 4.20 eV in the ab plane and 2.49 along c, with a root mean square of 3.72. On their own k-mesh, these sums have 0.37 states per eV and atom at the Fermi level.", "The resistivity times λ is 15.5 × 10⁻¹⁶ Ω m² in the ab plane and 45.8 along c, with a harmonic mean of 19.8."]}, "run_times": {"this_property": ["r²SCAN single point with band energies (10 atoms, 256 k-points, bands at 50 k-points): 26 s on 4 vCPUs (AMD EPYC).", "r²SCAN single point with band energies, 6 runs (10 atoms, 256 k-points): from 19 s (bands at 115 k-points) to 34 s (bands at 660 k-points) on 16 vCPUs (AMD EPYC), summing to 2.8 min.", "BoltzTraP2, band interpolation and Boltzmann transport, 4 runs (10 atoms, 9 bands): from 4 s (50 irreducible k-points) to 8 s (660 irreducible k-points) on 4 vCPUs (AMD EPYC), summing to 23 s.", "Together these used 48 vCPU-minutes."]}}